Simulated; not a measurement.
{"formula": "BiGaCrO5", "space_group": "C2/c", "property": "orbital make-up of the electronic states", "method": {"name": "r²SCAN+U (U = 1 eV on Cr), with Löwdin's projections of the states", "program": "our DFT code", "known_error": "In our tests on eleven compounds of Cr to Ni, VASP's U, which acts on other orbitals than our DFT code's, gave the d states 1 to 9 points more of the valence edge, in one made the lowest empty state another band's, and moved the d states' centre up by up to 0.4 eV and the anion's p down by up to 0.6 in the five where those were compared, while another choice of orbitals often changes a share by 10 to 60% of itself."}, "notes": ["Our DFT code projects the states on free atoms' orbitals, made orthogonal by Löwdin's method, and our own script averages over energy, so counts and shares are approximate.", "A shell's centre is the mean energy of the middle 80% of its filled states, over all its element's atoms, and its marks are the means around their 10% and 90% points. Its count includes its share of the bonds, so a formally empty shell has one too.", "What a shell has below the lowest energy that is counted, as in the 2s bands of N, O and F, is left out, so its count can be short.", "Energies are from the Fermi level, and states are counted down to −12 eV, or −17 for Bi 6s and Ga 4s. A shell may have gaps between its marks, so its centre is a mean and needn't be a level. Weight in a distant band can pull a mark far out, and the centre too.", "The U lowers the filled states of the shell that it acts on and raises the empty ones, so these figures depend on its size.", "Densities of states are of both spins, and are converged to about 5%, except beside narrow peaks and in dips. Those at the Fermi level are averaged over about 0.1 eV, so beside a steep edge they take in its tail.", "The rest of the states lies in shells that aren't named, such as most elements' outer s, or in no orbital, as between the atoms. Most metals' empty p shells aren't projected on, so their neighbours' counts and shares take in part of that weight.", "These states are calculated without spin–orbit coupling, which would split Bi 6p.", "The remaining notes are on the crystal's structure and ground state.", "r²SCAN+U can choose the wrong magnetic order, or give one to a crystal that really has none."], "caution": "The crystal's structure or ground state is in some doubt; see the notes after the results.", "structure": {"cell": {"a": 6.667, "b": 8.931, "c": 7.068, "beta": 113.49}, "sites": [["Bi", "4e", 0, 0.3291, 0.25], ["Ga", "4e", 0, 0.6826, 0.25], ["Cr", "4a", 0, 0, 0], ["O", "4e", 0, 0.0615, 0.25], ["O", "8f", 0.1028, 0.2049, 0.5923], ["O", "8f", 0.193, 0.4512, 0.9254]], "relaxed_in": "r²SCAN+U (U = 1 eV on Cr)", "starting_structure": "a calculated one from the Alexandria database"}, "values": {"filled_shells": {"Bi 6s": {"electrons_per_atom": 1.8, "centre_eV": -8.98, "lower_mark_eV": -10.4, "upper_mark_eV": -1.6}, "Bi 6p": {"electrons_per_atom": 1.2, "centre_eV": -4.36, "lower_mark_eV": -5.9, "upper_mark_eV": -1.9}, "Ga 4s": {"electrons_per_atom": 0.5, "centre_eV": -6.47, "lower_mark_eV": -7.1, "upper_mark_eV": -3.8}, "Ga 4p": {"electrons_per_atom": 0.8, "centre_eV": -4.49, "lower_mark_eV": -6.6, "upper_mark_eV": -2.3}, "Cr 3d": {"electrons_per_atom": 4.0, "centre_eV": -3.18, "lower_mark_eV": -5.9, "upper_mark_eV": -0.6}, "O 2p": {"electrons_per_atom": 4.9, "centre_eV": -3.43, "lower_mark_eV": -6.0, "upper_mark_eV": -1.5}}, "states_at_the_fermi_level_per_eV_per_atom": 0.17, "mean_states_per_eV_per_atom_in_ranges_from_the_fermi_level": {"−1.5 to 0 eV": 0.34, "−0.3 to 0 eV": 0.24, "0 to 0.3 eV": 0.21, "0 to 1.5 eV": 0.083}, "shares_at_the_fermi_level_percent": {"O 2p": 50, "Cr 3d": 39, "Bi 6s": 5, "Bi 6p": 1, "Ga 4p": 1, "the rest": 3}, "states_at_the_fermi_level_per_eV_per_atom_of_its_element": {"Bi 6s": 0.064, "Bi 6p": 0.02, "Ga 4s": 0.003, "Ga 4p": 0.012, "Cr 3d": 0.53, "O 2p": 0.14}}, "ground_state": {"method": "r²SCAN+U", "program": "our DFT code", "energy_above_hull_meV_per_atom": 92, "magnetic_order": "ferromagnetic"}, "notes_on_the_results": {"notes": ["Within 1.5 eV of the Fermi level the density of states, per eV and atom and averaged over about 0.1 eV, is highest (0.74) at −1.45 eV. Within 1.5 eV of the Fermi level it is lowest (0.000) at +1.35 eV.", "The remaining notes are on the crystal's structure and ground state.", "The electrons with a U may settle in several states, and this is the lowest that a search found in this cell.", "The crystal comes out as a metal with its U, which suits insulators: a U favours moments, and an order of charges or orbitals that would open a gap can be missed."]}, "run_times": {"this_property": ["Our DFT code, r²SCAN+U single point with density of states (16 atoms, 294 k-points, 1,690-point k-mesh for the density of states, spin-polarised): 1.8 min on 16 vCPUs (AMD EPYC)."]}}